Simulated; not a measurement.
{"material": "amorphous Hf₄₄Al₃₀Ta₂₆ oxide", "family": "amorphous high-κ oxides", "design": {"base": "Hf", "second": "Al", "second_percent": 30, "third": "Ta", "third_percent": 26, "fourth": null, "fourth_percent": 0, "nitrogen": 0}, "nominal_atomic_percent": {"Al": 10.07, "Hf": 14.77, "O": 66.44, "Ta": 8.72}, "method": "One cell of this glass, which learned potentials quenched from the melt and DFT then relaxed. One cell's values scatter about the glass's. Springs kept the hot anions from pairing. So fast a quench leaves more disorder than a real glass has, and the composition may really crystallise or unmix. VASP then calculated the cells in r²SCAN+rVV10 at one k-point, without spin. A cell counts as relaxed if no force is over 0.15 eV/Å. A learned potential proposes how the ions follow a strain or a field, and directions in which it slides are pinned. That can leave one cell's modulus a fifth too high. The moduli are Voigt's averages, an upper bound. Neighbours are counted within 1.32 times the cation's usual distance to its three nearest anions, and their means are over the cations. The mean bond length averages each kind of bond's median. The formation energy is from the elements' crystals and molecules, whose runs had their own cutoff and k-meshes, with no correction. The electrons' responses are plain r²SCAN's. The spectrum is of independent electrons on a finer mesh, with the empty bands raised by HSE06's shift. Tauc's line is fitted where α is 30,000 to 200,000 per cm, and no gap is given where it ends well below the cells' lowest transitions. The index is at 633 nm, from ε∞ in a finite field, with that spectrum's dispersion.", "check_against_measurements": {"summary": "Against measurements on dense films and bulk glasses of oxides and oxynitrides, this method's mean error, and its root-mean-square error in a change, were: density 1% low and 5% (45 cases); Young's modulus 18% low and 21% (29 cases); index 1% high and 3% (34 cases); dielectric constant κ 3% low and 37% (76 cases); Tauc gap 13% low and 23% (31 cases, and 1 with no value). Over amorphous materials of all sorts, they were 1% high and 2% for 50 bond lengths, and 1% high and 13% for 53 coordination numbers. No formation energy or thermal conductivity was compared.", "properties": {"density": {"bar": "met", "least_change_taken_as_resolved": "12%"}, "Young's modulus": {"bar": "missed, with an error in a change of 21% (23% among films), against a bar of 11% and 64% for predicting no change", "least_change_taken_as_resolved": "26%"}, "refractive index": {"bar": "missed, with an error in a change of 4.1% among films, against a bar of 3.5% and 19% for predicting no change", "least_change_taken_as_resolved": "7%"}, "dielectric constant κ": {"bar": "missed, with an error in a change of 37% (45% among films), against a bar of 15% and 90% for predicting no change", "least_change_taken_as_resolved": "57%"}, "Tauc gap": {"bar": "missed, with an error in a change of 23%, against a bar of 9% and 39% for predicting no change", "least_change_taken_as_resolved": "26%"}, "mean bond length": {"bar": "missed, with an error in a change of 2.7% among films, against a bar of 2% and 22% for predicting no change", "least_change_taken_as_resolved": "4%"}, "mean coordination number": {"bar": "missed, with an error in a change of 13% (15% among films), against a bar of 10% and 69% for predicting no change", "least_change_taken_as_resolved": "17%"}}}, "atoms_in_the_cell": {"Al": 9, "Hf": 14, "O": 64, "Ta": 9}, "density_g_per_cm3": 7.678, "youngs_modulus_gpa": 156.032, "mean_coordination": 5.75, "mean_bond_length_angstrom": 2.003, "formation_energy_ev_per_atom": -3.382, "static_dielectric_constant": 18.191, "refractive_index": 2.024, "tauc_gap_ev": 4.725, "bulk_modulus_gpa": 122.464, "shear_modulus_gpa": 60.588, "electronic_dielectric_constant": 3.969, "hse06_gap_between_levels_at_gamma_ev": 4.678, "failures": [], "structure_from_the_learned_potential": {"cubic_cell_side_angstrom": 10.634, "positions_angstrom": {"Al": [[1.583, 10.188, 5.249], [0.096, 0.741, 7.504], [7.377, 10.387, 1.972], [4.299, 9.856, 3.328], [2.172, 8.808, 7.938], [7.972, 6.153, 8.641], [2.311, 0.698, 9.925], [10.383, 1.018, 10.556], [1.706, 9.956, 2.099]], "Hf": [[9.637, 8.79, 8.856], [7.36, 0.689, 9.314], [4.737, 9.98, 6.786], [9.498, 1.832, 2.984], [9.464, 5.483, 3.009], [8.179, 0.044, 5.587], [7.421, 3.444, 0.773], [1.563, 3.625, 1.237], [1.145, 3.105, 5.628], [7.33, 3.581, 5.699], [7.62, 7.236, 1.005], [9.728, 6.053, 6.12], [4.738, 9.579, 10.508], [6.341, 7.804, 4.101]], "O": [[10.534, 9.56, 5.113], [10.064, 7.047, 4.284], [8.741, 4.833, 4.855], [1.386, 5.184, 10.172], [4.424, 8.031, 7.558], [6.372, 0.183, 6.012], [6.114, 6.593, 5.679], [10.289, 5.072, 8.198], [6.373, 5.346, 0.929], [0.043, 2.305, 1.203], [0.243, 3.089, 3.892], [8.201, 4.657, 9.779], [0.563, 9.576, 7.857], [0.074, 0.028, 2.786], [5.473, 2.92, 1.738], [7.662, 6.59, 2.976], [6.208, 6.166, 8.607], [4.818, 8.997, 4.878], [5.982, 3.535, 4.229], [10.219, 2.629, 7.127], [9.132, 10.372, 10.069], [1.093, 1.068, 6.012], [8.18, 7.553, 9.765], [2.072, 3.392, 7.635], [0.774, 1.194, 9.066], [8.668, 3.773, 2.317], [4.083, 0.903, 10.516], [8.057, 8.7, 4.783], [5.523, 4.149, 6.637], [8.49, 8.899, 1.828], [7.96, 1.476, 1.618], [3.693, 4.554, 0.825], [6.325, 2.27, 10.102], [2.441, 2.545, 10.406], [4.828, 6.648, 2.965], [8.128, 4.934, 7.186], [3.436, 5.362, 7.386], [3.572, 9.624, 1.625], [6.578, 10.322, 0.33], [6.041, 9.395, 2.727], [8.979, 2.216, 9.841], [7.556, 2.474, 7.577], [3.249, 3.12, 5.187], [9.508, 6.433, 1.176], [8.959, 0.043, 7.515], [3.035, 9.736, 9.205], [8.995, 7.356, 7.483], [8.472, 0.023, 3.518], [2.469, 10.095, 3.747], [5.516, 7.715, 0.37], [2.82, 7.048, 0.841], [1.666, 7.111, 7.985], [4.738, 0.929, 3.703], [1.251, 0.05, 0.548], [4.48, 3.551, 9.006], [0.867, 5.112, 6.061], [2.858, 2.811, 2.494], [2.707, 9.566, 6.435], [0.826, 5.321, 2.17], [8.429, 2.012, 4.927], [4.17, 1.342, 7.161], [0.315, 7.917, 10.086], [5.85, 10.157, 8.598], [0.721, 8.32, 2.232]], "Ta": [[9.751, 8.99, 3.473], [3.986, 3.178, 7.193], [4.587, 6.223, 1.225], [4.404, 2.785, 0.069], [5.082, 6.317, 7.199], [0.914, 6.889, 0.875], [4.456, 2.689, 3.543], [1.559, 5.278, 8.239], [8.989, 3.446, 8.361]]}}, "structure_relaxed_by_dft": {"cubic_cell_side_angstrom": 10.527, "positions_angstrom": {"Al": [[1.512, 10.113, 5.164], [0.088, 0.78, 7.406], [7.301, 10.215, 1.912], [4.257, 9.724, 3.322], [2.216, 8.701, 7.793], [7.865, 6.164, 8.551], [2.285, 0.689, 9.796], [10.266, 1.023, 10.453], [1.712, 9.869, 2.063]], "Hf": [[9.569, 8.746, 8.768], [7.269, 0.656, 9.166], [4.7, 9.883, 6.685], [9.37, 1.8, 2.947], [9.574, 5.265, 3.037], [8.171, 10.505, 5.514], [7.354, 3.349, 0.755], [1.574, 3.562, 1.266], [1.105, 3.138, 5.53], [7.267, 3.541, 5.642], [7.614, 6.954, 1.003], [9.582, 6.088, 6.068], [4.683, 9.408, 10.39], [6.305, 7.672, 4.032]], "O": [[10.352, 9.495, 5.079], [10.029, 6.957, 4.211], [8.677, 4.782, 4.846], [1.369, 5.148, 10.067], [4.186, 7.943, 7.511], [6.365, 0.146, 5.952], [6.158, 6.632, 5.731], [10.105, 5.103, 8.148], [6.287, 5.201, 0.964], [0.006, 2.308, 1.186], [0.179, 3.296, 3.758], [8.084, 4.679, 9.729], [0.588, 9.516, 7.728], [0.089, 0.046, 2.772], [5.427, 2.78, 1.728], [7.633, 6.446, 2.977], [6.092, 6.204, 8.611], [4.753, 8.835, 4.848], [5.924, 3.487, 4.196], [10.084, 2.669, 7.046], [9.028, 10.279, 10.003], [1.006, 1.122, 5.864], [8.169, 7.501, 9.702], [2.009, 3.349, 7.527], [0.743, 1.223, 8.961], [8.521, 3.716, 2.322], [4.049, 0.863, 10.371], [8.018, 8.546, 4.719], [5.456, 4.208, 6.561], [8.412, 8.723, 1.796], [7.887, 1.415, 1.578], [3.628, 4.453, 0.927], [6.235, 2.238, 9.946], [2.406, 2.522, 10.274], [4.743, 6.536, 3.01], [7.98, 4.94, 7.138], [3.345, 5.334, 7.272], [3.549, 9.524, 1.613], [6.485, 10.215, 0.304], [5.98, 9.289, 2.727], [8.843, 2.23, 9.769], [7.436, 2.471, 7.499], [3.187, 3.139, 5.115], [9.535, 6.24, 1.192], [8.859, 0.082, 7.485], [2.976, 9.632, 9.112], [8.818, 7.388, 7.382], [8.365, 10.513, 3.446], [2.442, 9.992, 3.706], [5.561, 7.604, 0.459], [2.881, 7.028, 0.709], [1.546, 7.066, 7.818], [4.707, 0.878, 3.81], [1.228, 0.066, 0.534], [4.403, 3.607, 8.92], [0.823, 5.105, 6.02], [2.79, 2.572, 2.474], [2.68, 9.585, 6.333], [1.018, 5.294, 2.205], [8.406, 1.972, 4.88], [4.182, 1.362, 7.085], [0.359, 7.877, 9.983], [5.792, 9.958, 8.486], [0.77, 8.238, 2.198]], "Ta": [[9.663, 8.846, 3.382], [3.93, 3.191, 7.105], [4.544, 6.134, 1.255], [4.36, 2.73, 0.048], [5.022, 6.275, 7.148], [0.971, 6.807, 0.831], [4.411, 2.613, 3.499], [1.504, 5.243, 8.116], [8.866, 3.467, 8.298]]}}, "run_times": ["melt and quench on the learned potential PET-MAD-S 1.6 (with VASP's single points, to correct its pressure), 6 runs (96 to 104 atoms): 3,065 to 10,351 s each on 4 vCPUs (AMD EPYC, Intel Xeon).", "r²SCAN+rVV10 relaxation in VASP, 6 runs (96 to 104 atoms): 312 to 740 s each on 16 vCPUs (AMD EPYC, Intel Xeon).", "r²SCAN response to a field in VASP, 4 runs (96 to 104 atoms): 1,265 to 1,952 s each on 16 vCPUs (AMD EPYC).", "r²SCAN+rVV10 force constants in VASP, 4 runs (96 to 104 atoms): 544 to 1,479 s each on 16 vCPUs (AMD EPYC).", "r²SCAN+rVV10 elastic constants in VASP, 5 runs (96 to 104 atoms): 825 to 1,589 s each on 16 vCPUs (AMD EPYC, Intel Xeon).", "HSE06 levels in VASP, 4 runs (96 to 104 atoms): 156 to 226 s each on 16 vCPUs (AMD EPYC, Intel Xeon).", "r²SCAN optical spectrum in VASP, 4 runs (96 to 104 atoms): 437 to 869 s each on 16 vCPUs (AMD EPYC).", "r²SCAN+rVV10 elastic constants in VASP, with no result: 1,904 s on 16 vCPUs (AMD EPYC)."]}